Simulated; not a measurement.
{"material": "monolayer BiOI on Ti₃C₂Cl₂", "family": "contacts to monolayer semiconductors", "design": {"channel": "BiOI", "contact": "Ti3C2Cl2", "face": null}, "system": "monolayer BiOI on Ti₃C₂Cl₂", "channel": "BiOI", "contact": "Ti₃C₂Cl₂", "contact_structure": "chlorine-ended MXene", "contact_face": "(0001)", "method": "One unstrained sheet on a slab of the contact, relaxed in r²SCAN+rVV10 by our DFT code, with 0.1 eV of Gaussian smearing, from a structure that the learned potential PET-MAD had chosen and relaxed. The Fermi level and the electrostatic potential are from r²SCAN+rVV10 single points in our DFT code. The work of separation is from r²SCAN+rVV10 single points on the whole and its two parts, in our DFT code. The free sheet's HSE06 band edges, from our DFT code, with spin–orbit shifts from HSE06 runs with and without the coupling in our DFT code, are placed by the electrostatic potential at the sheet's innermost atoms. The values are the cells' weighted mean. The check against measurements used spin–orbit shifts from r²SCAN+rVV10 in VASP, and wasn't repeated with the shifts that are used here.", "check_against_measurements": {"summary": "Against published spectra of 18 monolayers on clean conductors (such as those of Bruix et al.), hole barriers were 0.20 eV off (root mean square, and 0.64 at worst), and the change from one channel to another 0.13 eV off, while three monolayer transistors' electron barriers (Xing et al. and Liu et al.) were 0.16 to 0.63 eV under the calculated ones. The change from one contact to another is much less sure: in those spectra it was 0.23 eV off, no better than predicting no change (0.20), and in devices, mostly of thicker flakes that were calculated as one sheet, it was 0.34 eV off against 0.42, a gain that rests on one laboratory's series, with only 5 of 14 large calculated changes measured at half their size or more. One more measured contact gave no result, as its relaxation didn't settle. A later comparison, with one spectrum each of MoSSe, WSSe, PtTe₂, phosphorene, arsenene and PbI₂ (such as that of Sakano et al.), was worse: their hole barriers were 0.38 eV off (0.73 for phosphorene), and a change of channel 0.41 eV, against 0.73 for predicting none. Beyond those, only the dichalcogenides of Mo and W, PtSe₂, InSe and GaSe were compared. The other properties, the metallic compounds and most of the other contacts weren't.", "properties": {"electron barrier": {"bar": "missed, with an error of 0.23 eV in a change of contact in spectra, against 0.20 for predicting no change, though it met the bar in devices and, over all the spectra, for a change of channel", "least_change_taken_as_resolved": "0.45 eV"}, "hole barrier": {"bar": "missed, with an error of 0.23 eV in a change of contact in spectra, against 0.20 for predicting no change, though it met the bar in devices and, over all the spectra, for a change of channel", "least_change_taken_as_resolved": "0.45 eV"}}, "failed": {"a barrier's change between two contacts, against spectra": "an error in a change of 0.23 eV, against a bar of 0.40 and 0.20 for predicting no change, though it beat that against devices"}}, "limits": "This is an ideal, clean and static contact to an undoped sheet, unlike a metal that is evaporated straight onto one. The free sheet's edges are moved rigidly, which leaves out the contact's screening of the gap and the mixing of their states. Barriers read from transistors can be far lower. Only pure Fe, Co and Ni have spin, and no charge density wave is looked for, though a contact's free top layer can relax into one. The sheet can shift one thin slab's work function by up to about 0.3 eV.", "caution": "Some of these results are doubtful; see the notes after them.", "definitions": "The electron barrier is the sheet's conduction edge less the Fermi level, and the hole barrier the Fermi level less its valence edge. The spacing is between the two facing planes of atoms. The work of separation parts the two without letting either relax.", "free_sheet": {"structure": "matlockite type", "lattice_A": [3.984, 3.984], "ionisation_energy_eV": 6.767, "electron_affinity_eV": 4.824}, "values": {"electron_barrier_eV": -0.194, "hole_barrier_eV": 2.137, "work_function_of_slab_underside_eV": 4.519, "vacuum_level_change_on_adding_sheet_eV": 0.14, "rigid_work_of_separation_J_per_m2": 0.23, "spacing_between_outer_planes_A": 3.486}, "cells": [{"contact_thickness": "1 layer", "contact_strains": [0.0253, -0.0134], "area_A2": 79.38, "weight": 0.609, "values": {"electron_barrier_eV": -0.174, "hole_barrier_eV": 2.117, "work_function_of_slab_underside_eV": 4.558, "vacuum_level_change_on_adding_sheet_eV": 0.12, "rigid_work_of_separation_J_per_m2": 0.229, "spacing_between_outer_planes_A": 3.486}, "largest_force_eV_per_A": 0.006, "structure_from_learned_potential": {"cell_A": [[3.984, 3.984, 0.0], [-11.953, 7.969, 0.0], [0.0, 0.0, 31.66]], "symbols": ["Bi", "I", "Bi", "O", "O", "I", "Bi", "I", "Bi", "O", "O", "I", "Bi", "I", "Bi", "O", "O", "I", "Bi", "I", "Bi", "O", "O", "I", "Bi", "I", "Bi", "O", "O", "I", "Cl", "Cl", "Cl", "Cl", "Cl", "Cl", "Cl", "Cl", "Cl", "Ti", "Ti", "Ti", "Ti", "Ti", "Ti", "Ti", "Ti", "Ti", "C", "C", "C", "C", "C", "C", "C", "C", "C", "Ti", "Ti", "Ti", "Ti", "Ti", "Ti", "Ti", "Ti", "Ti", "C", "C", "C", "C", "C", "C", "C", "C", "C", "Ti", "Ti", "Ti", "Ti", "Ti", "Ti", "Ti", "Ti", "Ti", "Cl", "Cl", "Cl", "Cl", "Cl", "Cl", "Cl", "Cl", "Cl"], "positions_A": [[-16.286, 18.265, 22.79], [-14.3, 20.253, 24.656], [-14.299, 20.253, 20.346], [-16.285, 20.254, 21.564], [-14.295, 18.264, 21.565], [-16.278, 18.27, 18.468], [-12.302, 14.279, 22.794], [-10.315, 16.267, 24.66], [-10.316, 16.268, 20.35], [-12.302, 16.269, 21.569], [-10.311, 14.279, 21.568], [-12.293, 14.288, 18.472], [-12.301, 18.265, 22.793], [-10.316, 20.253, 24.658], [-10.314, 20.254, 20.348], [-12.302, 20.254, 21.566], [-10.311, 18.264, 21.568], [-12.298, 18.26, 18.476], [-8.316, 10.295, 22.79], [-6.33, 12.283, 24.656], [-6.331, 12.285, 20.345], [-8.317, 12.285, 21.565], [-6.326, 10.295, 21.563], [-8.31, 10.302, 18.468], [-8.316, 14.28, 22.793], [-6.33, 16.267, 24.658], [-6.33, 16.27, 20.348], [-8.317, 16.269, 21.569], [-6.326, 14.278, 21.565], [-8.32, 14.283, 18.475], [0.874, 3.086, 14.994], [-0.016, -0.011, 14.994], [-1.35, 5.292, 14.994], [-2.231, 2.198, 14.996], [-3.556, 7.516, 14.994], [-4.445, 4.411, 14.996], [-5.779, 9.723, 14.994], [-6.654, 6.626, 14.994], [-8.873, 8.832, 14.994], [2.654, 2.654, 13.308], [-10.186, 7.524, 13.306], [0.44, 4.867, 13.308], [-0.446, 1.769, 13.308], [-1.774, 7.081, 13.308], [-2.659, 3.982, 13.308], [-7.972, 5.31, 13.308], [-4.872, 6.196, 13.308], [-7.086, 8.409, 13.306], [1.326, 1.325, 12.27], [-7.529, 10.179, 12.27], [-0.888, 3.538, 12.271], [2.212, 4.424, 12.27], [-3.102, 5.752, 12.271], [-3.987, 2.653, 12.27], [-5.314, 7.966, 12.27], [-6.2, 4.867, 12.27], [-8.414, 7.08, 12.27], [0.883, 3.099, 11.001], [-0.003, -0.0, 11.001], [-1.331, 5.312, 11.001], [-2.216, 2.213, 11.001], [-3.544, 7.526, 11.001], [-4.43, 4.427, 11.001], [-5.758, 9.739, 11.001], [-6.643, 6.64, 11.001], [-8.857, 8.854, 11.001], [2.656, 2.656, 9.731], [-10.182, 7.526, 9.731], [0.443, 4.87, 9.731], [-0.443, 1.771, 9.731], [-1.771, 7.084, 9.731], [-2.656, 3.984, 9.731], [-7.969, 5.313, 9.731], [-4.87, 6.198, 9.731], [-7.084, 8.412, 9.731], [1.328, 1.328, 8.694], [-7.526, 10.182, 8.694], [-0.885, 3.542, 8.694], [2.214, 4.427, 8.694], [-3.099, 5.755, 8.694], [-3.984, 2.656, 8.694], [-5.313, 7.969, 8.694], [-6.198, 4.87, 8.694], [-8.412, 7.084, 8.694], [0.885, 3.099, 7.0], [0.0, 0.0, 7.0], [-1.328, 5.313, 7.0], [-2.214, 2.214, 7.0], [-3.542, 7.526, 7.0], [-4.427, 4.427, 7.0], [-5.755, 9.74, 7.0], [-6.641, 6.641, 7.0], [-8.854, 8.854, 7.0]]}, "structure_after_dft": {"cell_A": [[3.984, 3.984, 0.0], [-11.953, 7.969, 0.0], [0.0, 0.0, 31.66]], "symbols": ["Bi", "I", "Bi", "O", "O", "I", "Bi", "I", "Bi", "O", "O", "I", "Bi", "I", "Bi", "O", "O", "I", "Bi", "I", "Bi", "O", "O", "I", "Bi", "I", "Bi", "O", "O", "I", "Cl", "Cl", "Cl", "Cl", "Cl", "Cl", "Cl", "Cl", "Cl", "Ti", "Ti", "Ti", "Ti", "Ti", "Ti", "Ti", "Ti", "Ti", "C", "C", "C", "C", "C", "C", "C", "C", "C", "Ti", "Ti", "Ti", "Ti", "Ti", "Ti", "Ti", "Ti", "Ti", "C", "C", "C", "C", "C", "C", "C", "C", "C", "Ti", "Ti", "Ti", "Ti", "Ti", "Ti", "Ti", "Ti", "Ti", "Cl", "Cl", "Cl", "Cl", "Cl", "Cl", "Cl", "Cl", "Cl"], "positions_A": [[-16.289, 18.262, 22.764], [-14.296, 20.255, 24.617], [-14.296, 20.254, 20.324], [-16.287, 20.254, 21.543], [-14.296, 18.262, 21.543], [-16.286, 18.264, 18.469], [-12.305, 14.277, 22.764], [-10.311, 16.27, 24.617], [-10.313, 16.269, 20.323], [-12.304, 16.27, 21.542], [-10.312, 14.278, 21.542], [-12.298, 14.284, 18.469], [-12.303, 18.263, 22.764], [-10.312, 20.255, 24.617], [-10.311, 20.256, 20.323], [-12.304, 20.255, 21.543], [-10.312, 18.263, 21.543], [-12.309, 18.257, 18.469], [-8.32, 10.293, 22.764], [-6.327, 12.286, 24.617], [-6.328, 12.286, 20.324], [-8.32, 12.286, 21.543], [-6.327, 10.294, 21.543], [-8.318, 10.295, 18.469], [-8.319, 14.279, 22.764], [-6.327, 16.27, 24.617], [-6.326, 16.271, 20.323], [-8.319, 16.27, 21.543], [-6.327, 14.277, 21.543], [-8.324, 14.273, 18.469], [0.888, 3.1, 14.982], [-0.002, 0.001, 14.984], [-1.337, 5.304, 14.98], [-2.218, 2.21, 14.985], [-3.541, 7.529, 14.982], [-4.431, 4.423, 14.985], [-5.764, 9.734, 14.982], [-6.64, 6.639, 14.984], [-8.86, 8.846, 14.982], [2.66, 2.66, 13.292], [-10.18, 7.53, 13.291], [0.446, 4.873, 13.291], [-0.439, 1.775, 13.292], [-1.767, 7.087, 13.291], [-2.653, 3.987, 13.291], [-7.965, 5.316, 13.292], [-4.866, 6.201, 13.292], [-7.08, 8.414, 13.291], [1.337, 1.338, 12.274], [-7.517, 10.191, 12.273], [-0.876, 3.551, 12.274], [2.223, 4.437, 12.274], [-3.09, 5.765, 12.274], [-3.976, 2.665, 12.273], [-5.303, 7.978, 12.274], [-6.189, 4.88, 12.274], [-8.403, 7.092, 12.273], [0.89, 3.103, 11.009], [0.004, 0.004, 11.009], [-1.324, 5.316, 11.009], [-2.21, 2.217, 11.009], [-3.538, 7.53, 11.009], [-4.423, 4.431, 11.009], [-5.751, 9.744, 11.008], [-6.637, 6.645, 11.009], [-8.85, 8.858, 11.009], [2.656, 2.656, 9.743], [-10.182, 7.526, 9.743], [0.443, 4.87, 9.743], [-0.443, 1.771, 9.743], [-1.771, 7.084, 9.743], [-2.656, 3.984, 9.743], [-7.969, 5.313, 9.743], [-4.87, 6.198, 9.743], [-7.084, 8.412, 9.743], [1.328, 1.328, 8.726], [-7.526, 10.182, 8.726], [-0.885, 3.542, 8.726], [2.214, 4.427, 8.726], [-3.099, 5.755, 8.726], [-3.984, 2.656, 8.726], [-5.313, 7.969, 8.726], [-6.198, 4.87, 8.726], [-8.412, 7.084, 8.726], [0.885, 3.099, 7.033], [0.0, 0.0, 7.033], [-1.328, 5.313, 7.033], [-2.214, 2.214, 7.033], [-3.542, 7.526, 7.033], [-4.427, 4.427, 7.033], [-5.755, 9.74, 7.033], [-6.641, 6.641, 7.033], [-8.854, 8.854, 7.033]]}}, {"contact_thickness": "1 layer", "contact_strains": [0.0253, -0.0438], "area_A2": 111.13, "weight": 0.391, "values": {"electron_barrier_eV": -0.225, "hole_barrier_eV": 2.168, "work_function_of_slab_underside_eV": 4.458, "vacuum_level_change_on_adding_sheet_eV": 0.17, "rigid_work_of_separation_J_per_m2": 0.233, "spacing_between_outer_planes_A": 3.486}, "largest_force_eV_per_A": 0.005, "structure_from_learned_potential": {"cell_A": [[3.984, 3.984, 0.0], [-15.938, 11.953, 0.0], [0.0, 0.0, 31.738]], "symbols": ["Bi", "I", "Bi", "O", "O", "I", "Bi", "I", "Bi", "O", "O", "I", "Bi", "I", "Bi", "O", "O", "I", "Bi", "I", "Bi", "O", "O", "I", "Bi", "I", "Bi", "O", "O", "I", "Bi", "I", "Bi", "O", "O", "I", "Bi", "I", "Bi", "O", "O", "I", "Cl", "Cl", "Cl", "Cl", "Cl", "Cl", "Cl", "Cl", "Cl", "Cl", "Cl", "Cl", "Cl", "Ti", "Ti", "Ti", "Ti", "Ti", "Ti", "Ti", "Ti", "Ti", "Ti", "Ti", "Ti", "Ti", "C", "C", "C", "C", "C", "C", "C", "C", "C", "C", "C", "C", "C", "Ti", "Ti", "Ti", "Ti", "Ti", "Ti", "Ti", "Ti", "Ti", "Ti", "Ti", "Ti", "Ti", "C", "C", "C", "C", "C", "C", "C", "C", "C", "C", "C", "C", "C", "Ti", "Ti", "Ti", "Ti", "Ti", "Ti", "Ti", "Ti", "Ti", "Ti", "Ti", "Ti", "Ti", "Cl", "Cl", "Cl", "Cl", "Cl", "Cl", "Cl", "Cl", "Cl", "Cl", "Cl", "Cl", "Cl"], "positions_A": [[-23.699, 25.666, 22.872], [-21.709, 27.658, 24.738], [-21.711, 27.657, 20.428], [-23.7, 27.656, 21.646], [-21.708, 25.664, 21.644], [-23.707, 25.656, 18.552], [-19.714, 21.681, 22.87], [-17.724, 23.673, 24.736], [-17.727, 23.673, 20.426], [-19.716, 23.671, 21.645], [-17.724, 21.679, 21.642], [-19.725, 21.677, 18.552], [-19.716, 25.665, 22.871], [-17.724, 27.657, 24.737], [-17.728, 27.656, 20.427], [-19.716, 27.656, 21.646], [-17.724, 25.664, 21.644], [-19.716, 25.666, 18.55], [-15.73, 17.696, 22.869], [-13.74, 19.689, 24.735], [-13.743, 19.687, 20.425], [-15.731, 19.687, 21.642], [-13.739, 17.695, 21.642], [-15.732, 17.693, 18.546], [-15.73, 21.681, 22.869], [-13.74, 23.673, 24.735], [-13.743, 23.672, 20.425], [-15.732, 23.671, 21.643], [-13.739, 21.68, 21.641], [-15.733, 21.678, 18.546], [-11.746, 13.712, 22.871], [-9.756, 15.705, 24.737], [-9.758, 15.702, 20.427], [-11.747, 15.702, 21.644], [-9.755, 13.71, 21.644], [-11.745, 13.71, 18.55], [-11.745, 17.697, 22.869], [-9.756, 19.689, 24.736], [-9.757, 19.688, 20.426], [-11.747, 19.687, 21.643], [-9.755, 17.695, 21.644], [-11.749, 17.685, 18.552], [0.888, 3.039, 15.082], [-0.035, -0.035, 15.083], [-1.267, 5.176, 15.082], [-2.174, 2.113, 15.082], [-3.404, 7.328, 15.082], [-4.326, 4.251, 15.082], [-5.553, 9.468, 15.083], [-6.463, 6.405, 15.082], [-7.696, 11.615, 15.084], [-8.62, 8.542, 15.082], [-9.84, 13.76, 15.084], [-10.756, 10.699, 15.081], [-12.913, 12.836, 15.082], [2.645, 2.646, 13.382], [-14.212, 11.534, 13.381], [0.5, 4.792, 13.381], [-0.419, 1.726, 13.382], [-1.646, 6.936, 13.38], [-2.565, 3.871, 13.38], [-3.791, 9.083, 13.381], [-4.71, 6.017, 13.381], [-5.936, 11.227, 13.381], [-6.856, 8.162, 13.382], [-12.066, 9.389, 13.382], [-9.001, 10.308, 13.382], [-11.147, 12.454, 13.382], [1.32, 1.319, 12.327], [-11.553, 14.191, 12.327], [-0.825, 3.464, 12.327], [2.24, 4.384, 12.327], [-2.971, 5.609, 12.326], [0.094, 6.529, 12.326], [-5.116, 7.755, 12.327], [-6.036, 4.691, 12.327], [-7.262, 9.9, 12.327], [-8.181, 6.836, 12.327], [-9.407, 12.046, 12.327], [-10.327, 8.982, 12.328], [-12.472, 11.127, 12.328], [0.914, 3.062, 11.046], [-0.005, -0.003, 11.046], [-1.231, 5.207, 11.045], [-2.15, 2.142, 11.046], [-3.377, 7.353, 11.045], [-4.296, 4.288, 11.045], [-5.522, 9.498, 11.046], [-6.442, 6.433, 11.046], [-7.668, 11.644, 11.046], [-8.587, 8.579, 11.046], [-9.813, 13.789, 11.046], [-10.732, 10.724, 11.046], [-12.878, 12.87, 11.046], [2.656, 2.656, 9.763], [-14.201, 11.545, 9.763], [0.511, 4.802, 9.763], [-0.409, 1.737, 9.763], [-1.635, 6.947, 9.763], [-2.554, 3.882, 9.763], [-3.78, 9.093, 9.763], [-4.7, 6.028, 9.763], [-5.926, 11.238, 9.763], [-6.845, 8.173, 9.763], [-12.056, 9.399, 9.763], [-8.991, 10.319, 9.763], [-11.136, 12.464, 9.763], [1.328, 1.328, 8.709], [-11.545, 14.201, 8.709], [-0.817, 3.474, 8.709], [2.248, 4.393, 8.709], [-2.963, 5.619, 8.709], [0.102, 6.539, 8.709], [-5.108, 7.765, 8.709], [-6.028, 4.7, 8.709], [-7.254, 9.91, 8.709], [-8.173, 6.845, 8.709], [-9.399, 12.056, 8.709], [-10.319, 8.991, 8.709], [-12.464, 11.136, 8.709], [0.92, 3.065, 7.0], [0.0, 0.0, 7.0], [-1.226, 5.21, 7.0], [-2.146, 2.146, 7.0], [-3.372, 7.356, 7.0], [-4.291, 4.291, 7.0], [-5.517, 9.501, 7.0], [-6.436, 6.436, 7.0], [-7.662, 11.647, 7.0], [-8.582, 8.582, 7.0], [-9.808, 13.792, 7.0], [-10.727, 10.727, 7.0], [-12.873, 12.873, 7.0]]}, "structure_after_dft": {"cell_A": [[3.984, 3.984, 0.0], [-15.938, 11.953, 0.0], [0.0, 0.0, 31.738]], "symbols": ["Bi", "I", "Bi", "O", "O", "I", "Bi", "I", "Bi", "O", "O", "I", "Bi", "I", "Bi", "O", "O", "I", "Bi", "I", "Bi", "O", "O", "I", "Bi", "I", "Bi", "O", "O", "I", "Bi", "I", "Bi", "O", "O", "I", "Bi", "I", "Bi", "O", "O", "I", "Cl", "Cl", "Cl", "Cl", "Cl", "Cl", "Cl", "Cl", "Cl", "Cl", "Cl", "Cl", "Cl", "Ti", "Ti", "Ti", "Ti", "Ti", "Ti", "Ti", "Ti", "Ti", "Ti", "Ti", "Ti", "Ti", "C", "C", "C", "C", "C", "C", "C", "C", "C", "C", "C", "C", "C", "Ti", "Ti", "Ti", "Ti", "Ti", "Ti", "Ti", "Ti", "Ti", "Ti", "Ti", "Ti", "Ti", "C", "C", "C", "C", "C", "C", "C", "C", "C", "C", "C", "C", "C", "Ti", "Ti", "Ti", "Ti", "Ti", "Ti", "Ti", "Ti", "Ti", "Ti", "Ti", "Ti", "Ti", "Cl", "Cl", "Cl", "Cl", "Cl", "Cl", "Cl", "Cl", "Cl", "Cl", "Cl", "Cl", "Cl"], "positions_A": [[-23.702, 25.663, 22.844], [-21.711, 27.655, 24.695], [-21.71, 27.656, 20.403], [-23.703, 27.655, 21.622], [-21.711, 25.662, 21.622], [-23.709, 25.657, 18.548], [-19.718, 21.679, 22.844], [-17.726, 23.67, 24.695], [-17.726, 23.671, 20.403], [-19.718, 23.67, 21.622], [-17.726, 21.678, 21.622], [-19.722, 21.674, 18.548], [-19.719, 25.662, 22.843], [-17.726, 27.655, 24.695], [-17.727, 27.654, 20.403], [-19.719, 27.655, 21.621], [-17.726, 25.663, 21.622], [-19.714, 25.667, 18.547], [-15.734, 17.694, 22.844], [-13.742, 19.686, 24.695], [-13.742, 19.686, 20.403], [-15.733, 19.686, 21.622], [-13.742, 17.693, 21.622], [-15.732, 17.694, 18.548], [-15.734, 21.678, 22.844], [-13.742, 23.67, 24.695], [-13.742, 23.67, 20.403], [-15.735, 23.67, 21.622], [-13.742, 21.679, 21.622], [-15.734, 21.679, 18.548], [-11.75, 13.708, 22.843], [-9.757, 15.701, 24.695], [-9.758, 15.7, 20.403], [-11.749, 15.701, 21.622], [-9.757, 13.709, 21.621], [-11.745, 13.714, 18.547], [-11.749, 17.694, 22.844], [-9.757, 19.686, 24.695], [-9.757, 19.687, 20.403], [-11.75, 19.686, 21.622], [-9.757, 17.694, 21.622], [-11.753, 17.69, 18.548], [0.908, 3.056, 15.062], [-0.016, -0.018, 15.063], [-1.247, 5.193, 15.061], [-2.156, 2.132, 15.063], [-3.385, 7.345, 15.063], [-4.309, 4.27, 15.061], [-5.535, 9.485, 15.063], [-6.446, 6.424, 15.062], [-7.677, 11.633, 15.064], [-8.602, 8.561, 15.059], [-9.822, 13.778, 15.064], [-10.738, 10.717, 15.061], [-12.894, 12.853, 15.059], [2.657, 2.657, 13.355], [-14.201, 11.544, 13.355], [0.511, 4.802, 13.356], [-0.408, 1.737, 13.356], [-1.635, 6.948, 13.355], [-2.554, 3.882, 13.355], [-3.78, 9.093, 13.356], [-4.699, 6.028, 13.356], [-5.926, 11.238, 13.355], [-6.844, 8.173, 13.355], [-12.055, 9.399, 13.356], [-8.99, 10.319, 13.356], [-11.135, 12.465, 13.356], [1.339, 1.339, 12.323], [-11.534, 14.212, 12.323], [-0.806, 3.484, 12.324], [2.259, 4.404, 12.324], [-2.952, 5.63, 12.323], [0.113, 6.549, 12.323], [-5.097, 7.776, 12.324], [-6.017, 4.711, 12.323], [-7.243, 9.921, 12.323], [-8.162, 6.856, 12.323], [-9.388, 12.067, 12.324], [-10.308, 9.002, 12.324], [-12.453, 11.147, 12.324], [0.924, 3.069, 11.051], [0.004, 0.004, 11.051], [-1.222, 5.215, 11.051], [-2.141, 2.15, 11.051], [-3.367, 7.36, 11.051], [-4.287, 4.295, 11.051], [-5.513, 9.506, 11.051], [-6.432, 6.441, 11.051], [-7.658, 11.651, 11.051], [-8.578, 8.586, 11.051], [-9.803, 13.797, 11.051], [-10.723, 10.732, 11.051], [-12.868, 12.877, 11.051], [2.656, 2.656, 9.778], [-14.201, 11.545, 9.778], [0.511, 4.802, 9.778], [-0.409, 1.737, 9.778], [-1.635, 6.947, 9.778], [-2.554, 3.882, 9.778], [-3.78, 9.093, 9.778], [-4.7, 6.028, 9.778], [-5.926, 11.238, 9.778], [-6.845, 8.173, 9.778], [-12.056, 9.399, 9.778], [-8.991, 10.319, 9.778], [-11.136, 12.464, 9.778], [1.328, 1.328, 8.746], [-11.545, 14.201, 8.746], [-0.817, 3.474, 8.746], [2.248, 4.393, 8.746], [-2.963, 5.619, 8.746], [0.102, 6.539, 8.746], [-5.108, 7.765, 8.746], [-6.028, 4.7, 8.746], [-7.254, 9.91, 8.746], [-8.173, 6.845, 8.746], [-9.399, 12.056, 8.746], [-10.319, 8.991, 8.746], [-12.464, 11.136, 8.746], [0.92, 3.065, 7.037], [0.0, 0.0, 7.037], [-1.226, 5.21, 7.037], [-2.146, 2.146, 7.037], [-3.372, 7.356, 7.037], [-4.291, 4.291, 7.037], [-5.517, 9.501, 7.037], [-6.436, 6.436, 7.037], [-7.662, 11.647, 7.037], [-8.582, 8.582, 7.037], [-9.808, 13.792, 7.037], [-10.727, 10.727, 7.037], [-12.873, 12.873, 7.037]]}}], "notes_on_the_results": {"notes": ["in the slab's own method the sheet's conduction edge lies at −0.04 eV from the Fermi level, so with 0.1 eV of smearing electrons enter that band and hold the Fermi level there; the electron barrier uses HSE06's edge with its spin–orbit shift, which lies at −0.16 eV from that one", "a negative electron barrier means that there is none, and its size is overstated, by up to 0.16 eV, since in the slab's own method, which has no spin–orbit coupling, that band begins to fill so much later"]}, "run_times": ["starting structure from the learned potential PET-MAD, 2 runs (93 to 133 atoms): 32 to 43 s each on 16 vCPUs (Intel Xeon).", "r²SCAN+rVV10 relaxation in our DFT code (93 atoms): 371 s on 16 vCPUs (AMD EPYC).", "r²SCAN+rVV10 single point in our DFT code, 2 runs (93 to 133 atoms): 179 to 254 s each on 60 vCPUs (AMD EPYC, Intel Xeon).", "r²SCAN+rVV10 single points on the whole and its two parts in our DFT code (93 atoms): 130 s on 16 vCPUs (AMD EPYC).", "r²SCAN+rVV10 relaxation in our DFT code (133 atoms): 722 s on 60 vCPUs (Intel Xeon).", "r²SCAN+rVV10 single points on the whole and its two parts in our DFT code (133 atoms): 199 s on 60 vCPUs (AMD EPYC).", "HSE06 run on the free sheet of BiOI for its spin–orbit shifts, without the coupling, started from r²SCAN, in our DFT code (6 atoms): 30 s on 16 vCPUs (Intel Xeon).", "HSE06 run on the free sheet of BiOI for its spin–orbit shifts, with the coupling, started from r²SCAN, in our DFT code (6 atoms): 369 s on 16 vCPUs (Intel Xeon)."]}